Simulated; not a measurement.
{"formula": "K3PaSn2S6", "space_group": "C2/m", "property": "point defect", "of": {"defect": "S vacancy", "site": ["S", "4i", 0.2609, 0, 0.7071]}, "method": {"name": "r²SCAN+rVV10 supercell at one k-point, searched from several starting structures in PBEsol, corrected for its size, and set against HSE06's band edges", "program": "VASP 6.6.1, with our DFT code for the band edges and the permittivity, and pydefect 0.10.1 for the correction", "known_error": "Seven anion vacancies' levels were 0.6 eV from measured ones on average; formation energies were 0.5 eV off for Schottky and Frenkel pairs, nearly all in halides, and a like calculation of neutral oxygen vacancies was 0.8 eV off."}, "notes": ["Charges from +2 to −2 were calculated, in a supercell of 48 atoms whose images lie 11.2 Å apart. There, at one mean-value k-point, away from Γ, VASP relaxed twelve defect structures with PBEsol, and then, with r²SCAN+rVV10, the best at each charge that the defect held. A relaxation stops, often at its first step in the second functional, once it is predicted to gain under 4 meV more in the first or 8 meV in the second, and that gain is counted. One that runs out of steps may have up to 50 meV left. The size correction (after Kumagai and Oba) uses a static permittivity of 7 to 42 by axis. Of two sites it is on the one that is lowest at a charge of +2, by 0.08 eV in PBEsol. Its other charges were started only there, and on another site its levels may differ.", "The remaining notes are on the crystal's structure and ground state.", "Few compounds of Pa have been made, so a missing competing phase is likelier than usual.", "The gap in r²SCAN+rVV10 is typically 20 to 30% too narrow, by our tests.", "With spin–orbit coupling a gap in r²SCAN+rVV10 is usually too narrow, so it needn't be nearer the real one than the gap without."], "caution": "Some of these results are doubtful; see the notes after them.", "structure": {"cell": {"a": 7.24, "b": 12.52, "c": 7.479, "beta": 108.74}, "sites": [["K", "2a", 0, 0, 0], ["K", "4g", 0, 0.3246, 0], ["Pa", "2d", 0, 0.5, 0.5], ["Sn", "4h", 0, 0.1653, 0.5], ["S", "4i", 0.2609, 0, 0.7071], ["S", "8j", 0.2228, 0.3454, 0.7049]], "relaxed_in": "r²SCAN+rVV10", "starting_structure": "a calculated one from the Alexandria database"}, "values": {"host_band_gap_eV": 2.06, "stable_charges": [2, 1], "further_charges_may_be_stable": true, "transition_levels": [{"charges": "+2/+1", "above_valence_band_eV": 0.79, "below_conduction_band_eV": 1.27}], "formation_energy_with_fermi_level_at_valence_band_top_eV": {"+2": 0.63, "+1": 1.41}, "formation_energy_with_fermi_level_in_mid_gap_eV": 2.44, "growth_for_these_energies": {"favours_the_defect": "most", "chemical_potentials_from_elements_at_0_K_eV": {"S": -1.06}, "in_equilibrium_with": ["elemental Sn", "solid K₃PaS₄ (structure by analogy)"]}, "opposite_growth": {"chemical_potentials_from_elements_at_0_K_eV": {"S": -0.62}, "in_equilibrium_with": ["solid K₃PaS₄ (structure by analogy)", "solid KPa₂S₅ (structure by analogy)", "solid K₂Sn₂S₅ from the Materials Project"], "adds_to_formation_energy_eV": 0.44}, "unpaired_electrons": {"+2": 0, "+1": 1}}, "ground_state": {"method": "r²SCAN+rVV10", "program": "our DFT code", "energy_above_hull_meV_per_atom": 0, "magnetic_order": "none"}, "notes_on_the_results": {"notes": ["Aligned by the mean electrostatic potential, HSE06's valence-band top lies 0.19 eV below r²SCAN+rVV10's, and its conduction-band bottom 0.59 eV above r²SCAN+rVV10's, whose gap is 1.28 eV with the supercell's settings. These values leave out spin–orbit coupling, which narrows the ground state's gap by 0.16 eV. Unless it is said below, a deep level stays put while those edges move, so its depth changes by that edge's shift.", "At a charge of +2, its nearest Pa (at first 2.67 Å away) moves about 0.25 Å outwards, its 2 nearest Sn (at first 2.89 Å away) move about 0.15 Å outwards, and its 2 nearest K (at first 3.19 Å away) move about 0.05 Å outwards. At a charge of +1, with one unpaired electron and 81% of the atoms' spin on one Pa, its nearest Pa (at first 2.67 Å away) moves about 0.2 Å outwards, its 2 nearest Sn (at first 2.89 Å away) move about 0.1 Å outwards, and its 2 nearest K (at first 3.19 Å away) move by under 0.05 Å on average. At a charge of −1, with one unpaired electron and 90% of the atoms' spin on one Pa, its nearest Pa (at first 2.67 Å away) moves about 0.15 Å outwards, its 2 nearest Sn (at first 2.89 Å away) move about 0.3 Å inwards, and its 2 nearest K (at first 3.19 Å away) move by under 0.05 Å on average.", "The following capture's numbers are only for information, and aren't settled, since the energy of one of its two charges isn't. At a charge of −1 the defect can capture a hole from the valence-band top, which frees 1.18 eV. The atoms then move, by 2.4 amu^½ Å in mass-weighted distance, and give 0.47 eV to phonons, so the emission peaks at 0.71 eV. Of that relaxation, 0.20 eV is the correction for the cell's size, mostly for the ions' polarisation beyond it. The motion and its forces are only those within the cell. By the forces that set off that motion, the phonons' mean energy is 33 meV, and so the Huang–Rhys factor is 14. That makes the band 0.29 eV wide at half its height in the cold, and 0.39 eV at 300 K. The two states' parabolas cross 0.27 eV up, which is the classical barrier to capture without light. Any error in HSE06's gap passes into these energies. This capture is at the level (0/−1), 1.18 eV above the valence-band top and 0.88 eV below the conduction-band bottom. That isn't among the levels above, since the state at a charge of 0 misses being stable by 0.01 eV where it comes nearest. In that state, its nearest Pa (at first 2.67 Å away) moves about 0.15 Å outwards, its 2 nearest Sn (at first 2.89 Å away) move about 0.25 Å inwards, and its 2 nearest K (at first 3.19 Å away) move by under 0.05 Å on average.", "Much of the conduction-band bottom lies on Pa, whose 5f levels r²SCAN+rVV10 misplaces, so the defect's levels are less sure than usual.", "At a charge of −1, but for the move of the conduction-band bottom to HSE06's, electrons are bound hardly more deeply than in the perfect crystal, if at all, and may lie on the host. So that charge isn't counted. Whether a charge more negative than +1 is stable isn't known, since that turns on an energy that this method can't give.", "These numbers aren't settled, and are only for information. With the Fermi level at the valence-band top, the formation energy came out at 2.62 eV at a charge of 0, 3.81 eV at −1 and 7.14 eV at −2. Counted from the valence-band top, the runs put the level (+1/−1) at 1.20 eV."]}, "run_times": {"this_property": ["Our DFT code, r²SCAN single point, 2 runs (12 atoms): 7 s (30 k-points) and 18 s (5×5×5 k-mesh) on 4 vCPUs (AMD EPYC).", "Our DFT code, r²SCAN single point with band energies, 2 runs (12 atoms, 30 k-points): 7 s (bands at 56 k-points) and 9 s (bands at 77 k-points) on 16 vCPUs (AMD EPYC).", "Our DFT code, r²SCAN single point with band energies (12 atoms, 63 k-points, bands at 4 k-points): 15 s on 4 vCPUs (AMD EPYC).", "Our DFT code, HSE06 single point with band energies (12 atoms, 60 k-points, bands at 4 k-points): 3.3 min on 16 vCPUs (Intel Xeon).", "Our DFT code, r²SCAN DFPT Γ-point phonons, permittivity and Born charges with their ground state (12 atoms, 84 k-points, 128-point k-mesh for the field's response in a reduced basis, 1,152-point k-mesh for the sum of the electric susceptibility): 14 min on 16 vCPUs (AMD EPYC).", "pydefect, finite-size charge corrections, 14 runs: 2 to 3 s each on 4 vCPUs (AMD EPYC), summing to 30 s.", "Its runs, timed or not, include those on the perfect crystal, and any on an element, but not those behind its hull of competing phases."]}}